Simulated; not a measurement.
{"formula": "KNd2CuS4", "space_group": "Cmcm", "property": "surface energy and band edges", "of": {"face": "(0 0 1)", "termination": "half a plane of KCuS, with S at 1.88 Å beneath it as cut"}, "method": {"name": "r²SCAN on a slab, with HSE06 for the band edges that are marked so", "program": "our DFT code", "known_error": "In our tests on ten faces, ionisation energies were on average 0.4 eV off in HSE06 and 0.8 in r²SCAN, and up to 1.1 and 1.7 too low (MgO), and seven faces' affinities 0.3 and 0.4 eV off on average, and up to 0.9 and 1.2; the surface energy is untested."}, "notes": ["The band edges are the crystal's own, and leave out the face's states in the gap.", "The cut leaves half of one plane on each side, and a face that ends in a whole plane can have very different values.", "The cut breaks 10.6 K–S (3.30 to 3.80 Å), 3.5 Cu–S (2.34 Å) and 3.5 Nd–S (2.78 Å) bonds per nm², besides 7.1 Nd–Cu (3.35 Å) contacts, for the two new faces together.", "The band edges leave out the 4f levels of Nd, which may really lie in the gap and set the ionisation energy or the affinity.", "The slab is bare and stoichiometric. A learned potential (PET-OMat) chose its cut and starting positions, from which r²SCAN relaxed it, with its middle held. A reconstruction may have been missed.", "The remaining notes are on the crystal's structure and ground state.", "Nd is calculated as trivalent, with its 4f electrons held in the core, so their moment and levels are left out. Its PAW file is pslibrary's, regenerated with an added f projector that was set by agreement with VASP.", "r²SCAN puts Cu's and Ag's filled d levels too high, so such a compound's gap is typically 0.6 to 1.1 eV too narrow, and can close."], "structure": {"cell": {"a": 4.067, "b": 13.876, "c": 14.003}, "sites": [["K", "4c", 0, 0.1068, 0.25], ["Nd", "8f", 0, 0.3652, 0.0622], ["Cu", "4c", 0, 0.8371, 0.25], ["S", "4a", 0, 0, 0], ["S", "4c", 0, 0.4294, 0.25], ["S", "8f", 0, 0.2634, 0.6159]], "relaxed_in": "r²SCAN", "starting_structure": "a measured one from the Crystallography Open Database", "slab": {"atoms": 64, "thickness_A": 28.0, "surface_cell": {"a": 4.07, "b": 13.88, "gamma": 90.0}}}, "values": {"surface_energy_J_per_m2": 0.54, "ionisation_energy_eV": 4.82, "electron_affinity_eV": 3.76, "ionisation_energy_hse06_eV": 5.47, "electron_affinity_hse06_eV": 3.67, "gap_at_face_eV": 0.55, "filled_surface_states_above_valence_top_eV": 0.51, "tensile_surface_stress_averaged_over_directions_N_per_m": 0.0, "outer_atoms_move_out_from_slab_middle_A": {"Cu": -0.26, "S": 0.07, "K": -0.38}}, "ground_state": {"method": "r²SCAN", "program": "our DFT code", "energy_above_hull_meV_per_atom": 0, "magnetic_order_without_4f_moments": "none"}, "notes_on_the_results": {"notes": ["Another cut of this face gives 0.51 J/m², as the mean of its two sides."]}, "run_times": {"this_property": ["The learned potential PET-OMat, first guess at the structure, which DFT may not use (16 atoms): 10 s on 4 vCPUs (Intel Xeon).", "The learned potential PET-OMat, screening and relaxations of candidate slabs, 3 runs (at most 128 atoms): from 37 s (1 face) to 9.4 min (13 faces) on 16 vCPUs, summing to 12 min.", "Our DFT code, r²SCAN single point, 14 runs: from 20 s (32 atoms, 63 k-points) to 8.0 min (144 atoms, 6 k-points, cell with vacuum) on 16 vCPUs (Intel Xeon), summing to 25 min.", "Our DFT code, r²SCAN single point, 7 runs: from 37 s (16 atoms, 30 k-points) to 1.8 min (32 atoms, 8 k-points, cell with vacuum) on 4 vCPUs (Intel Xeon), summing to 6.7 min.", "Our DFT code, r²SCAN relaxation in a fixed cell, 10 runs (cell with vacuum): from 32 s (32 atoms, 8 k-points, 5 steps) to 6.0 min (144 atoms, 4 k-points, 7 steps) on 16 vCPUs, summing to 22 min.", "Our DFT code, r²SCAN single point with band energies, 5 runs (cell with vacuum): from 2.4 min (32 atoms, 28 k-points, bands at 32 k-points) to 10 min (144 atoms, 6 k-points, bands at 12 k-points) on 16 vCPUs (Intel Xeon), summing to 26 min.", "Our DFT code, r²SCAN single point with band energies, 2 runs (16 atoms, bands at 1 k-point): 25 s (24 k-points) and 34 s (40 k-points) on 4 vCPUs (Intel Xeon).", "Our DFT code, HSE06 single point, 2 runs: 1.7 min (16 atoms, 40 k-points) and 70 min (64 atoms, 2 k-points, cell with vacuum) on 32 vCPUs (Intel Xeon).", "Our DFT code, HSE06 single point, 3 runs (cell with vacuum): from 4.8 min (16 atoms, 16 k-points) to 48 min (32 atoms, 8 k-points) on 16 vCPUs (Intel Xeon), summing to 63 min.", "Together these used 79 vCPU-hours.", "These runs were for 5 cuts of its faces together."]}}